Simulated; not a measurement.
{"material": "Cmcm ZrSi₂(010) on Pnma SrRuO₃(010)", "family": "joints between two conductors", "design": {"substrate": "SrRuO3", "film": "ZrSi2", "fit": 1}, "method": "One abrupt interface between two stoichiometric slabs in vacuum, at 0 K, with the film strained to the substrate. Indices are on the axes of each space group's standard setting. Each crystal was relaxed beforehand in r²SCAN+rVV10 in VASP. The learned potential PET-MAD ranked its faces and endings, and with D3 chose the arrangement, and but for magnetic metals and some other magnets set the film's thinning and inner displacements and each slab's far face, which DFT holds as they are. r²SCAN+rVV10 in our DFT code (PAW, 480 eV, dipole correction) relaxed up to 6 Å on each side of the interface, and the same atoms of each slab alone, for up to three pairs of endings. The values are those of the pair with the highest work of separation less the cost of its two cuts, which is the potential's less what the bare slabs gain in DFT.", "check_against_measurements": {"summary": "The works were compared with published values for 30 pairs. The 6 pairs of solid elements, whose values rest on estimated surface energies, were 0.27 J/m² off (root mean square), but the 24 of a metal on a carbide, nitride or boride, mostly measured as liquid drops and then raised by 28% (the median by which the solid metals' calculated surface energies exceed their liquids' measured surface tensions), were 1.3 J/m² too high on average, and their differences hardly beat predicting none (1.15 against 1.26 J/m²). The work functions of 41 faces, nearly all of elements, were 0.31 eV off, and 0.11 eV too low on average. Works between other compounds, and the distance, are unchecked. About a fifth of the library was added after this comparison: most of its magnets, ordered alloys and semimetals, every crystal of over 24 atoms, and those with Pr, Nd or a noble gas.", "properties": {"work of separation": {"bar": "missed, with an error in a change of 1.18 J/m², against a bar of 0.45 and 1.44 for predicting no change", "least_change_taken_as_resolved": "1.45 J/m²"}, "contact potential": {"bar": "missed, with an error in a change of 0.41 eV, against a bar of 0.30 and 0.82 for predicting no change", "least_change_taken_as_resolved": "0.45 eV"}}}, "warnings": ["Nothing tests how far the two crystals would react in time, or whether this interface could be grown. Other faces, endings or oxygen contents can give very different values."], "caution": "Some of these results are doubtful; see the notes after them.", "substrate": {"formula": "SrRuO3", "space_group": "Pnma", "lattice_lengths_A": [5.531, 7.848, 5.568], "face": "(010)", "cells_in_the_ending": 1, "outer_planes_before_relaxing": "Ru₂O₂, O₂ at 0.5 Å, Sr₂O₂ at 2.2 Å", "on_the_relaxed_bare_face": "each element's outermost atom lies at a depth of 0.0 Å for O, 0.3 Å for Ru and 2.0 Å for Sr", "bare_work_function_eV": 4.78}, "film": {"formula": "ZrSi2", "space_group": "Cmcm", "lattice_lengths_A": [3.682, 14.811, 3.664], "face": "(010)", "cells_in_the_ending": 1, "outer_planes_before_relaxing": "Zr, Si at 0.8 Å, Si at 2.3 Å", "on_the_relaxed_bare_face": "each element's outermost atom lies at a depth of 0.0 Å for Si and 1.3 Å for Zr", "note": "The lattice lengths are the unstrained crystal's, and the bare levels the strained film's.", "bare_work_function_eV": 4.18}, "fit": "5 cells of ZrSi₂(010) on 2 of SrRuO₃(010), with [201] along [10-1], in 61.6 Å² and 120 atoms; the film is strained by −4.2% and −4.6% in the plane and +4.2% along its normal", "values": {"work_of_separation_J_per_m2": 4.45, "shortest_distance_across_A": 1.98, "contact_potential_eV": -0.6}, "standard_errors": {"work_of_separation_J_per_m2": 0.13, "contact_potential_eV": 0.23, "shortest_distance_across_A": 0.16}, "definitions": {"work_of_separation_J_per_m2": "The energy to part the interface into two relaxed slabs, with the film still strained.", "shortest_distance_across_A": "The shortest distance between an atom of the substrate and one of the film.", "contact_potential_eV": "The film's work function less the substrate's, on the bare faces that join.", "standard_errors": "Rough allowances for tied endings, a field in a slab, charge in r²SCAN's bands or a semimetal's gap on the k-mesh. They aren't statistical, and leave out the method's own error."}, "search": ["the learned potential PET-MAD, with D3's dispersion, relaxed 48 placings of 6 pairs of endings, and has a work of separation of 3.98 J/m² for this one", "SrRuO₃ ends, before relaxing and in one cell of its face, in Ru₂O₂, O₂ at 0.5 Å, Sr₂O₂ at 2.2 Å", "ZrSi₂ ends, before relaxing and in one cell of its face, in Zr, Si at 0.8 Å, Si at 2.3 Å", "in the search, ferromagnetic SrRuO₃ kept its bulk's structure throughout"], "other_endings": ["in the same DFT with ZrSi₂ ending in Si, Zr at 0.8 Å, Si₂ at 2.9 Å, which ranks 0.10 J/m² behind: contact potential −0.14 eV and work of separation 4.20 J/m², with a bare work function of 4.65 eV for ZrSi₂ and Si–O nearest across (its joined cell's furthest atom, of Si, moved 1.32 Å; less sure, for a rearranged joined cell)", "in the same DFT with ZrSi₂ ending in Si₂, Zr at 2.1 Å, Si at 2.9 Å, which ranks 0.72 J/m² behind: contact potential +0.62 eV and work of separation 3.75 J/m², with a bare work function of 5.40 eV for ZrSi₂ and Si–O nearest across (its joined cell's furthest atom, of O, moved 0.57 Å)", "another pair of endings ties with the first, in this ranking or in the potential's alone, so its values could have come first"], "bonding": "shortest distance across 1.98 Å (Zr–O, the film's atom first); contacts within 1.17 times their covalent radii and 0.7 Å of both atoms' shortest: Zr–O 16.2 per nm² at 1.98–2.41 Å, Si–Ru 3.2 per nm² at 2.49–2.63 Å, Zr–Ru 8.1 per nm² at 2.52–2.66 Å", "structure": {"cell_A": [[5.532, 5.568, 0.0], [-5.532, 5.568, 0.0], [0.0, 0.0, 38.4]], "symbols": "Sr Sr O O O O Ru Ru O O Sr Sr O O O O Ru Ru O O Sr Sr O O O O Ru Ru O O Sr Sr O O O O Ru Ru O O Sr Sr O O O O Ru Ru O O Sr Sr O O O O Ru Ru O O Si Si Zr Si Si Zr Si Si Zr Si Si Zr Si Si Zr Si Si Zr Si Si Zr Si Si Zr Si Si Zr Si Si Zr Si Si Zr Si Si Zr Si Si Zr Si Si Zr Si Si Zr Si Si Zr Si Si Zr Si Si Zr Si Si Zr Si Si Zr", "substrate_atoms": 60, "positions_from_the_learned_potential_A": [[-0.12, 8.33, 6.58], [-2.89, 5.59, 6.58], [2.79, 3.09, 6.58], [0.02, 5.26, 6.58], [-1.54, 6.8, 8.32], [1.22, 1.55, 8.32], [0.0, 0.0, 8.54], [2.77, 2.78, 8.54], [1.54, 4.34, 8.77], [-1.22, 9.58, 8.77], [0.12, 2.8, 10.5], [2.89, 5.55, 10.5], [-2.79, 8.04, 10.5], [-0.02, 5.88, 10.5], [-1.22, 9.58, 12.24], [1.54, 4.34, 12.24], [2.77, 2.78, 12.46], [0.0, 0.0, 12.46], [1.22, 1.55, 12.69], [-1.54, 6.8, 12.69], [-0.12, 8.33, 14.43], [-2.89, 5.59, 14.43], [2.79, 3.09, 14.43], [0.02, 5.26, 14.43], [-1.54, 6.8, 16.16], [1.22, 1.55, 16.16], [0.0, 0.0, 16.39], [2.77, 2.78, 16.39], [1.54, 4.34, 16.61], [-1.22, 9.58, 16.61], [-0.12, 2.77, 6.58], [2.64, 5.59, 6.58], [-2.75, 3.09, 6.58], [0.02, 10.83, 6.58], [3.99, 6.8, 8.32], [1.22, 7.12, 8.32], [0.0, 5.57, 8.54], [-2.77, 2.78, 8.54], [-3.99, 4.34, 8.77], [-1.22, 4.01, 8.77], [0.12, 8.37, 10.5], [-2.64, 5.55, 10.5], [2.75, 8.04, 10.5], [-0.02, 0.31, 10.5], [-1.22, 4.01, 12.24], [-3.99, 4.34, 12.24], [-2.77, 2.78, 12.46], [0.0, 5.57, 12.46], [1.22, 7.12, 12.69], [3.99, 6.8, 12.69], [-0.12, 2.77, 14.43], [2.64, 5.59, 14.43], [-2.75, 3.09, 14.43], [0.02, 10.83, 14.43], [3.99, 6.8, 16.16], [1.22, 7.12, 16.16], [0.0, 5.57, 16.39], [-2.77, 2.78, 16.39], [-3.99, 4.34, 16.61], [-1.22, 4.01, 16.61], [0.27, 9.03, 31.82], [4.7, 5.69, 31.82], [-1.39, 9.58, 29.58], [-4.71, 5.13, 28.74], [-1.95, 7.91, 27.2], [0.27, 9.03, 26.28], [-0.29, 7.36, 24.1], [-1.39, 9.58, 24.1], [4.7, 5.65, 21.93], [0.38, 8.93, 20.86], [-1.41, 9.63, 19.63], [-0.63, 7.72, 17.8], [-0.84, 5.69, 31.82], [-1.94, 7.91, 31.82], [-2.5, 6.24, 29.58], [-0.29, 7.36, 28.74], [-3.05, 4.57, 27.2], [-0.84, 5.69, 26.28], [-1.39, 4.02, 24.1], [-2.5, 6.24, 24.1], [-1.96, 7.94, 21.91], [-0.77, 5.72, 20.98], [-2.42, 6.35, 19.47], [-1.32, 4.04, 18.63], [-1.95, 2.34, 31.82], [-3.05, 4.57, 31.82], [1.93, 8.47, 29.58], [-1.39, 4.01, 28.74], [1.37, 6.8, 27.2], [-1.95, 2.35, 26.28], [3.03, 6.24, 24.1], [1.93, 8.47, 24.1], [-3.03, 4.61, 21.92], [-2.01, 2.33, 20.91], [2.02, 7.9, 19.08], [3.16, 5.64, 17.62], [2.48, 4.57, 31.82], [1.38, 6.8, 31.82], [0.82, 5.13, 29.58], [3.03, 6.24, 28.74], [0.27, 3.46, 27.2], [2.48, 4.57, 26.28], [1.93, 2.9, 24.1], [0.82, 5.13, 24.1], [1.38, 6.81, 21.99], [2.39, 4.64, 20.98], [0.87, 5.59, 19.31], [1.72, 3.01, 18.7], [-4.16, 6.8, 31.82], [0.27, 3.46, 31.82], [-0.29, 1.79, 29.58], [1.92, 2.9, 28.74], [4.69, 5.69, 27.2], [-4.16, 6.8, 26.28], [-4.71, 5.13, 24.1], [-0.29, 1.79, 24.1], [0.23, 3.43, 21.92], [-4.19, 6.79, 20.91], [-0.44, 1.54, 19.37], [-4.46, 4.88, 18.65]], "relaxed_positions_A": [[-0.12, 8.33, 6.58], [-2.89, 5.59, 6.58], [2.79, 3.09, 6.58], [0.02, 5.26, 6.58], [-1.54, 6.8, 8.32], [1.22, 1.55, 8.32], [0.0, 0.0, 8.54], [2.77, 2.78, 8.54], [1.54, 4.34, 8.77], [-1.22, 9.58, 8.77], [0.12, 2.8, 10.5], [2.89, 5.55, 10.5], [-2.79, 8.04, 10.5], [-0.02, 5.88, 10.5], [-1.25, 9.62, 12.26], [1.51, 4.33, 12.16], [2.73, 2.8, 12.46], [0.0, 0.04, 12.47], [1.2, 1.58, 12.66], [-1.54, 6.82, 12.7], [-0.08, 8.42, 14.3], [-2.81, 5.52, 14.45], [2.63, 3.11, 14.34], [0.06, 5.17, 14.45], [-1.51, 6.72, 16.12], [1.1, 1.9, 16.78], [0.05, 0.24, 16.46], [2.84, 2.77, 16.37], [1.88, 4.49, 16.81], [-0.95, 9.49, 16.46], [-0.12, 2.77, 6.58], [2.64, 5.59, 6.58], [-2.75, 3.09, 6.58], [0.02, 10.83, 6.58], [3.99, 6.8, 8.32], [1.22, 7.12, 8.32], [0.0, 5.57, 8.54], [-2.77, 2.78, 8.54], [-3.99, 4.34, 8.77], [-1.22, 4.01, 8.77], [0.12, 8.37, 10.5], [-2.64, 5.55, 10.5], [2.75, 8.04, 10.5], [-0.02, 0.31, 10.5], [-1.26, 4.03, 12.27], [-4.02, 4.32, 12.23], [-2.78, 2.79, 12.49], [-0.02, 5.55, 12.49], [1.22, 7.09, 12.65], [3.98, 6.82, 12.68], [-0.21, 2.73, 14.53], [2.54, 5.59, 14.32], [-2.86, 3.09, 14.46], [0.12, 10.95, 14.4], [3.7, 6.78, 16.13], [0.94, 7.28, 16.25], [0.06, 5.46, 16.65], [-2.98, 2.84, 16.73], [-3.78, 4.77, 16.79], [-1.13, 3.77, 16.74], [0.28, 8.95, 31.9], [4.71, 5.61, 31.9], [-1.38, 9.51, 29.66], [-4.7, 5.05, 28.82], [-1.93, 7.84, 27.28], [0.28, 8.95, 26.36], [-0.27, 7.28, 24.18], [-1.38, 9.51, 24.18], [4.71, 5.56, 21.98], [0.45, 8.82, 20.89], [-1.36, 9.48, 19.71], [-0.54, 7.77, 17.65], [-0.82, 5.61, 31.9], [-1.93, 7.84, 31.9], [-2.48, 6.17, 29.66], [-0.27, 7.28, 28.82], [-3.04, 4.5, 27.28], [-0.82, 5.61, 26.36], [-1.38, 3.94, 24.18], [-2.48, 6.17, 24.18], [-1.95, 7.89, 21.97], [-0.69, 5.65, 20.99], [-2.35, 6.35, 19.55], [-1.3, 3.95, 18.7], [-1.93, 2.27, 31.9], [-3.03, 4.5, 31.9], [1.94, 8.39, 29.66], [-1.38, 3.94, 28.82], [1.39, 6.73, 27.28], [-1.93, 2.27, 26.36], [3.05, 6.17, 24.18], [1.94, 8.4, 24.18], [-2.99, 4.53, 21.99], [-2.04, 2.23, 20.98], [2.02, 7.85, 19.11], [3.4, 5.59, 17.71], [2.49, 4.5, 31.9], [1.39, 6.72, 31.9], [0.84, 5.05, 29.66], [3.05, 6.17, 28.82], [0.28, 3.38, 27.28], [2.5, 4.5, 26.36], [1.94, 2.83, 24.18], [0.84, 5.05, 24.18], [1.4, 6.72, 22.09], [2.36, 4.61, 20.9], [0.84, 5.6, 19.17], [1.73, 2.91, 18.63], [-4.14, 6.72, 31.9], [0.29, 3.38, 31.9], [-0.27, 1.71, 29.66], [1.94, 2.83, 28.82], [4.71, 5.61, 27.28], [-4.14, 6.73, 26.36], [-4.7, 5.05, 24.18], [-0.27, 1.71, 24.18], [0.24, 3.35, 21.99], [-4.16, 6.71, 20.96], [-0.41, 1.5, 19.51], [-4.43, 4.88, 18.71]], "largest_force_eV_per_A": 0.063}, "notes_on_the_results": {"warnings": ["Alone, the slab of ZrSi₂ has rearranged, moving an atom of Si by 2.0 Å. Its bare levels are that slab's, and the work is measured against it."]}, "run_times": ["structure search with the learned potential PET-MAD and D3 (120 atoms): 164 s on 16 vCPUs (Intel Xeon).", "r²SCAN+rVV10 relaxation of a slab in our DFT code, 5 runs (60 to 120 atoms): 40 to 1,170 s each on 16 vCPUs (AMD EPYC, Intel Xeon).", "r²SCAN+rVV10 single point of a slab in our DFT code, 2 runs (120 atoms): 2,892 to 3,751 s each on 16 vCPUs (Intel Xeon).", "r²SCAN+rVV10 single point of a slab in our DFT code, 5 runs (60 to 120 atoms): 39 to 311 s each on 16 vCPUs (AMD EPYC, Intel Xeon).", "r²SCAN+rVV10 relaxation of a slab in our DFT code (120 atoms): 2,126 s on 16 vCPUs (Intel Xeon).", "r²SCAN+rVV10 relaxation of a slab in our DFT code, 3 runs (120 atoms): 4,815 to 6,623 s each on 16 vCPUs (Intel Xeon)."]}